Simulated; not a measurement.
{"formula": "KYRuH6", "space_group": "F-43m", "property": "relaxed structure and formation energy", "method": {"name": "r²SCAN", "program": "dft", "known_error": "On compounds other than oxides and halides in our tests, it missed measured formation enthalpies by 0.06 eV per atom and volumes by 1.6% on average. Its competing phases and elements may have used any of our builds. Put on one zero, their energies agreed within 0.13 meV per atom in nine of ten, but about one magnetic run in fifty ended in another state."}, "notes": ["A learned potential took the relaxation's first steps, and DFT finished it. No distortion of lower symmetry was looked for, except any that an order of spins or orbitals brings, so the crystal may be unstable against one.", "The hull is built from a list of measured and predicted phases of these elements, in the same method. Most of those were relaxed by a learned potential and then loosely by DFT, which in a few left the potential's cell as it was.", "In our tests the cohesive energies of 22 transition metals missed by 0.4 eV per atom on average, and a compound carries its elements' errors in proportion.", "The formation energy leaves out zero-point energy, which matters with so much hydrogen.", "The formation energy is relative to bcc K, hcp Y (ferromagnetic in r²SCAN, unlike the real metal; the moments lower that metal by about 40 meV per Y atom), hcp Ru and H₂ molecules.", "Our list of phases has no other structure of this formula, so none was compared.", "The gap in r²SCAN is typically 20 to 30% too narrow, by our tests."], "values": {"formation_energy_eV_per_atom": -0.492, "energy_above_hull_meV_per_atom": 0, "cohesive_energy_eV_per_atom": 3.3, "band_gap_eV": 2.62, "gap_is_direct": false, "least_direct_gap_eV": 2.71, "density_g_per_cm3": 4.04, "volume_Å3_per_atom": 10.74, "magnetic_order": "none", "dimensions_of_bonding": 3, "is_polar": false, "nearest_neighbours_Å": {"Ru–H": 1.71, "K–H": 2.58, "Y–H": 2.58}, "neighbours": {"K": "12 H at 2.58 Å [KH₁₂ cuboctahedron]", "Y": "12 H at 2.58 Å and 4 Ru at 3.15 Å [YH₁₂ cuboctahedron]", "Ru": "6 H at 1.71 Å, 4 Y at 3.15 Å and 4 K at 3.15 Å [RuH₆ octahedron]", "H": "1 Ru at 1.71 Å, 2 K at 2.58 Å and 2 Y at 2.58 Å"}, "shortest_distances_of_other_pairs_Å": {"K–Y": 3.64}, "lowest_mixture_of_other_formulas": [{"formula": "YRuH4", "space_group": "P2_1/c", "share_of_atoms": 0.444, "formation_energy_eV_per_atom": -0.549, "structure_is_by_analogy": true}, {"formula": "K3RuH7", "space_group": "P4_2/mnm", "share_of_atoms": 0.407, "formation_energy_eV_per_atom": -0.343, "structure_is_by_analogy": true}, {"formula": "YH3", "space_group": "P6_3cm", "share_of_atoms": 0.148, "formation_energy_eV_per_atom": -0.714, "structure_is_from": "the Materials Project"}], "energy_above_that_mixture_meV_per_atom": -2}, "structure": {"cell": {"a": 7.286}, "sites": [["K", "4a", 0, 0, 0], ["Y", "4b", 0.5, 0.5, 0.5], ["Ru", "4c", 0.25, 0.25, 0.25], ["H", "24g", 0.0154, 0.25, 0.25]], "relaxed_in": "r²SCAN", "before_relaxation": {"source": "a calculated one, made by putting other elements into a structure from the Materials Project or the Crystallography Open Database and relaxing it with the learned potential PET-OMat", "space_group": "F-43m", "cell": {"a": 7.338}, "sites": [["K", "4a", 0, 0, 0], ["Y", "4b", 0.5, 0.5, 0.5], ["Ru", "4c", 0.25, 0.25, 0.25], ["H", "24g", 0.0161, 0.25, 0.25]]}}, "notes_on_the_results": {"notes": ["Through its 12 H, Y shares faces with 4 Ru, and corners with 12 Y. Through its 6 H, Ru shares faces with 4 Y. That count leaves out K.", "No moments survive from a start with parallel spins.", "The band gap is indirect, from Γ to X. The least direct gap lies at X."]}, "run_times": {"relaxation_and_ground_state": ["The learned potential PET-MAD, first guess at the structure, which DFT may not use (9 atoms): 13 s on 4 vCPUs (AMD EPYC).", "r²SCAN single point, 2 runs (9 atoms): 5 s (7×7×7 k-mesh) and 6 s (5×5×5 k-mesh, spin-polarised) on 4 vCPUs.", "r²SCAN relaxation (9 atoms, 5×5×5 k-mesh, 5 steps): 8 s on 4 vCPUs (Intel Xeon).", "r²SCAN single point with band energies, 2 runs (9 atoms, 5×5×5 k-mesh): 4 s (bands at 5 k-points) and 6 s (bands at 30 k-points) on 4 vCPUs.", "Together these used 2.8 vCPU-minutes."]}}